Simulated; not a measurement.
{"defect": "a vacancy of O", "passivant": "H and OH", "place": "0.3 Å into the amorphous Si₄O₅N₂ from interface 1, Si(001) under Si₄O₅N₂", "stack": "Si₄O₅N₂ on Si(001)", "series": ["the passivants of one O vacancy (at O224, a vacancy of O) in a stack of Si₄O₅N₂ on Si(001), by the passivant"], "model": "The clean cell has 236 atoms and is 11.5 × 11.5 Å in the plane. It repeats 18 Å of Si and 11 Å of amorphous Si₄O₅N₂, with no vacuum. In the plane the Si has r²SCAN's lattice constant (a = 5.444 Å). The film is one small, fully bonded network of about 2.4 g/cm³, which stands in for the glass. The channel's atoms with one, two and three bonds to O or N number 4, 4 and 1 at interface 1, and 4, 5 and 3 at interface 2. The cell is one of 48 networks that were annealed by switching bonds under a model of springs, with six H atoms on chosen sorts of site. The learned potential PET-MAD relaxed the lowest, and r²SCAN chose among eight for a low energy, a clean gap, a small field in the channel and a usual density. The cell was aged until 47 anneals and pushes with PET-MAD proposed nothing that r²SCAN put 0.01 eV lower. r²SCAN then relaxed its atoms and its period. A real interface has many local structures, and this is only one.", "method": "Plane-wave PAW DFT in our DFT code, with waves that fade out about a cutoff of 510 eV and end at 561, the one k-point (¼, ¼, ¼) and 0.01 eV of Gaussian smearing. The meta-GGA r²SCAN and the screened hybrid HSE06 each relaxed all the atoms, at a fixed lattice. The learned potential PET-MAD, which knows no charge, relaxed 46 starts of the bare defect and 62 with the passivant, and proposed their forms. Rough neutral single points, and then the relaxed states' orbitals, suggested which charges could be stable with the Fermi level between about -1.6 and 2.7 eV on HSE06's scale below. No charge past ±4 was tried, nor past ±2 in a cell that differs from the clean one only by an O atom or an added H. r²SCAN relaxed the likeliest forms, and any that were built by rule, with the charge +2, +1 or 0 when bare and +2, +1 or 0 with the passivant. In each charge that the bare defect or the passivated one held, it also relaxed any new form among the lowest two that another learned potential found from those forms and 32 or more distortions. For the bare and the passivated defect that search had two rounds, whose starts and forms are counted together, repeats included. The second had more and other distortions, and handed up to twice as many forms to r²SCAN. HSE06 relaxed the lowest of them, and further starts. Each charge's lowest state was then solved again with a free spin and a search for lower electronic states. A charge counts only if it stays at the defect, and its periodic images are removed by this study's own solution of Komsa and Pasquarello's model for layered dielectrics. The single points are only of the charges that HSE06 holds. So small a cell can't show a shallow level. A layer's band edges are calculated apart, in the same functional on a k-mesh, and lined up by the potential at its inner atoms. They are the bulk material's, and lack a thin layer's confinement, though a monolayer's are those of the lone sheet. A crystal's have r²SCAN's shift from spin–orbit coupling, which nothing else has, and a glass's lie in the tails of its bands. No energy has vibrations or temperature.", "known_errors": "Against 10 measured activation energies of H₂'s reaction with dangling bonds and of the H's loss, with zero-point terms, HSE06 was 0.35 eV off on average (16% of their size). That missed our marks, but beat predicting no change between like cases. The others' mean misses were: HISS 0.36 eV (17%), r²SCAN 0.39 eV (18%). At the Si and Ge of a channel, its barriers counted from H₂ in the gas were on average 0.33 eV too low (21%), and its energies to free an H atom 0.48 eV too high (18%). Some of the measured barriers count from H₂ dissolved in the oxide, which could move that first error by 0.1 eV (6%) either way. Those are all in Si, SiGe, SiC or SiO₂, and no other material's, passivant's or step's energy was checked. r²SCAN's anharmonic X–H stretches were on average 2.6% from 12 measured ones, some of them on free surfaces. That failed our check, as it did no better between like cases than predicting no change. Against 10 measured levels of dangling bonds at Si and SiC under SiO₂, HSE06 was 0.58 eV off on average (28% of the gap). That failed our check, as it did no better between like cases than predicting no change. On Si its +1/0 levels were on average 0.31 eV too low (28%), and its 0/−1 levels 0.13 eV too high (12%). On SiC those of a C adatom over a second-layer C, which may not be the measured centre, were 2.01 eV too high (62%). Against 46 measured levels of main-group defects in bulk crystals, placed in the middle of such stacks' channels, HSE06 gave a value for 43, and was 0.13 eV off on average (7% of the gap). That missed our marks, but beat predicting no change between like cases. Against 24 measured levels of transition metals placed likewise, HSE06 was 0.18 eV off on average (13% of the gap). That passed our check. Against 9 measured levels in insulators, which are less surely assigned, HSE06 gave a value for 7, and was 0.54 eV off on average (8% of the insulator's calculated gap), mostly too low. That missed our marks, but beat predicting no change between like cases. Against 36 measured valence offsets at insulators, HSE06 was 0.73 eV off on average (36% of their size), mostly too low. That missed our marks, but beat predicting no change between like cases. HSE06's isotropic hyperfine couplings were a median of 22% from 9 measured ones. That missed our marks, but beat predicting no change between like cases. A 4×4 k-mesh moved r²SCAN's formation energies of seven defects by up to 0.03 eV (about 1%) in a stack on Si that is 12 Å wide, and a Si vacancy's by 0.18 eV (about 5%) in one of 11 Å. The search for forms had one round unless the method says two, and it can miss a lower one, above all in a glass. After one round, a harder search put some charge over 0.1 eV lower in r²SCAN in 18 of 70 random defects, by 0.55 eV on average (19% of those formation energies) and up to 1.3. After two, a third round did so in 8 of 50 others, by 0.47 eV on average (23% of those formation energies) and up to 1.0. A state with fewer than two unpaired electrons had our DFT code's light search for lower electronic states, and its standard one lowered none of 180 such states. In 139 defects, VASP's r²SCAN levels on the same structures differed by 0.02 eV on average (0.8% of the first layer's HSE06 gap). In 73 cases drawn at random, a wider search from another seed found a passivated form over 0.1 eV lower in r²SCAN for 21, by up to 3.44 eV (74% of its binding energy). In 69 cases, VASP's r²SCAN binding energy on the same structures differed by 0.03 eV on average (0.5%).", "notes": ["In each charge the search preferred forms in which each group stays whole. One with other bonds can be lower.", "Bare: Other charges were tried only in r²SCAN, which gave none that HSE06 took up. This cell can't show a shallow level.", "Bare: The defect may have further levels in its own layer's wider gap, since a charge whose orbital lies in the bands of Si can't be kept on it here.", "With the passivant: Other charges were tried only in r²SCAN, which gave none that HSE06 took up. This cell can't show a shallow level.", "With the passivant: The defect may have further levels in its own layer's wider gap, since a charge whose orbital lies in the bands of Si can't be kept on it here.", "With the passivant: In charge 0 it lies 2.3 Å into the amorphous Si₄O₅N₂ from interface 1, Si(001) under Si₄O₅N₂."], "conventions": "Edges, levels and orbitals count from each functional's own valence edge of Si, where that layer comes nearest to the bare defect. A built-in field makes that edge vary with depth, which moves any energy that changes the charge. A binding energy is what it takes to remove the passivant, and a reaction energy is negative where passivation gives energy off. An energy at an edge or at mid-gap has the Fermi level there in Si, and each defect in its lowest held charge. Atoms keep their numbers in the clean stack, added ones follow those, and z runs across the layers. Each near atom is at its periodic image nearest the defect, so a bond may cross the cell's edge. An IAO charge is an atom's charge in our DFT code's intrinsic atomic orbitals.", "band_edges_eV": {"HSE06": {"Si": {"valence": 0.0, "conduction": 1.13}, "amorphous Si₄O₅N₂": {"valence": -2.48, "conduction": 3.52}}, "HISS": {"Si": {"valence": 0.0, "conduction": 1.41}, "amorphous Si₄O₅N₂": {"valence": -2.81, "conduction": 4.05}}, "TASK": {"Si": {"valence": 0.0, "conduction": 1.0}, "amorphous Si₄O₅N₂": {"valence": -2.36, "conduction": 4.26}}, "r²SCAN": {"Si": {"valence": 0.0, "conduction": 0.76}, "amorphous Si₄O₅N₂": {"valence": -2.09, "conduction": 2.95}}, "G₀W₀ from HSE06, in the bulk crystal, on HSE06's scale, with no like correction to the defect's levels": {"known_error": "G₀W₀'s edges aren't shown to be better than the hybrids'. It has no vertex terms or vibrations, its gap of Si is 1.41 eV, or 26% over the 1.12 measured at room temperature, and a start from r²SCAN made seven crystals' gaps 6 to 15% narrower.", "Si": {"valence": -0.55, "conduction": 0.86}}}, "binding_energy_eV": {"against a free H atom and a free OH radical": {"with both in charge 0": {"HSE06": 6.72, "HISS": 6.98, "r²SCAN": 6.92}, "at the valence edge": {"HSE06": 6.72, "HISS": 6.98, "r²SCAN": 6.92}, "at mid-gap": {"HSE06": 6.72, "HISS": 6.98, "r²SCAN": 6.92}, "at the conduction edge": {"HSE06": 6.72, "HISS": 6.98, "r²SCAN": 6.92}}}, "reaction_energy_at_mid-gap_eV": {"exchanging atoms with H₂ molecules and O₂ molecules": {"HSE06": -4.06, "HISS": -4.49, "r²SCAN": -4.14}, "from H₂O": {"HSE06": -1.45, "HISS": -1.73, "r²SCAN": -1.66}}, "effect on the gap of Si": {"bare, it is neutral across the gap; with the passivant, it is neutral across the gap": ["HSE06", "HISS", "r²SCAN"]}, "lowest_held_charges_as_the_Fermi_level_rises_through_that_gap": {"bare": {"HSE06": ["0"], "HISS": ["0"], "TASK": ["0"], "r²SCAN": ["0"]}, "passivated": {"HSE06": ["0"], "HISS": ["0"], "r²SCAN": ["0"]}}, "charge_transition_levels_eV": {"bare": "No deep level was found.", "passivated": "No deep level was found."}, "agreement_of_the_functionals": {"spread_of_the_binding_energy_at_mid-gap": "0.26 eV, or 4% of HSE06's binding energy", "all_give_the_reaction_with_the_elements_one_sign": true, "all_give_one_effect_on_the_gap": true}, "bare_at_mid-gap_in_HSE06": [{"charge": "0", "net_spin_moment_mu_B": 0, "atoms": [{"atom": "Si169", "bonds_angstrom": {"O223": 1.653, "O206": 1.688, "N129": 1.821, "Si110": 2.52}, "bond_angles_degrees": [97.5, 97.8, 100.4, 113.4, 116.9, 130.8], "iao_charge": 1.37, "iao_charge_in_the_clean_stack": 1.75}, {"atom": "Si110", "bonds_angstrom": {"Si101": 2.378, "Si102": 2.41, "Si169": 2.52, "Si109": 2.568}, "bond_angles_degrees": [98.8, 100.9, 103.8, 109.2, 120.0, 121.4], "iao_charge": -0.11, "iao_charge_in_the_clean_stack": 0.55}], "distances_across_the_defect_angstrom": {"Si169–Si110": 2.52}, "new_bonds_angstrom": {"Si110–Si169": 2.52}, "largest_move_of_a_host_atom_angstrom": {"within 5 Å": 0.32, "beyond": 0.16}, "included_correction_for_periodic_images_eV": 0.0}], "passivated_in_HSE06": [{"charge": "0", "net_spin_moment_mu_B": 0, "atoms": [{"atom": "H237", "bonds_angstrom": {"Si110": 1.474}, "iao_charge": -0.08}, {"atom": "O238", "bonds_angstrom": {"H239": 0.964, "Si169": 1.599}, "bond_angles_degrees": [129.7], "iao_charge": -0.86}, {"atom": "H239", "bonds_angstrom": {"O238": 0.964}, "iao_charge": 0.4}, {"atom": "Si169", "bonds_angstrom": {"O238": 1.599, "O223": 1.651, "O206": 1.673, "N129": 1.771}, "bond_angles_degrees": [101.1, 101.8, 107.2, 108.9, 115.3, 121.5], "iao_charge": 1.74, "iao_charge_in_the_clean_stack": 1.75}, {"atom": "Si110", "bonds_angstrom": {"H237": 1.474, "Si101": 2.349, "Si102": 2.367, "Si109": 2.434}, "bond_angles_degrees": [106.9, 108.4, 109.2, 109.4, 110.2, 112.5], "iao_charge": 0.09, "iao_charge_in_the_clean_stack": 0.55}], "distances_across_the_defect_angstrom": {"Si169–Si110": 4.13}, "new_bonds_angstrom": {"Si110–H237": 1.47, "Si169–O238": 1.6, "O238–H239": 0.96}, "largest_move_of_a_host_atom_angstrom": {"within 5 Å": 0.93, "beyond": 0.13}, "included_correction_for_periodic_images_eV": 0.0, "near_atoms_angstrom": {"Si169": [-0.05, 0.52, 0.25], "O206": [-0.79, -0.98, 0.32], "O223": [1.18, 0.65, -0.85], "O238": [0.53, 0.84, 1.7], "N129": [-0.97, 1.99, -0.11], "H237": [-0.55, -0.81, -2.05], "H239": [0.79, 0.23, 2.41], "Si176": [-1.68, -2.37, 0.51], "Si160": [2.27, 1.87, -0.81], "Si171": [-2.32, 2.2, 0.93], "O215": [3.26, 1.59, 0.44], "Si110": [-0.38, -1.38, -3.4], "O231": [-2.56, -2.65, -0.83], "O212": [-1.8, 2.4, 2.46], "O194": [1.11, -0.07, 4.09], "N131": [-3.89, -0.45, -1.87], "H148": [0.77, 3.98, 1.78], "O190": [3.49, -0.7, 3.1], "Si102": [1.62, -0.66, -4.44], "Si109": [-0.4, -3.81, -3.29], "Si170": [2.6, -0.62, 4.45], "Si101": [-2.22, -0.74, -4.72], "Si166": [0.06, 0.4, 5.28]}}], "hydrogen's_vibrations_in_r²SCAN": {"charge": "0", "stretches_with_only_that_bond's_atoms_moving_per_cm": [{"bond": "Si110–H237", "length_angstrom": 1.475, "with_H": {"harmonic": 2289, "anharmonic_fundamental": 2230}, "with_D": {"harmonic": 1647, "anharmonic_fundamental": 1616}}, {"bond": "O238–H239", "length_angstrom": 0.966, "with_H": {"harmonic": 3654, "anharmonic_fundamental": 3422}, "with_D": {"harmonic": 2660, "anharmonic_fundamental": 2537}}]}, "higher_forms_with_the_passivant": {"charge 0": {"r²SCAN": [{"eV_higher": 0.18, "net_spin_moment_mu_B": 0, "new_bonds_angstrom": {"Si110–H237": 1.47, "Si169–O238": 1.61, "O238–H239": 0.96}}, {"eV_higher": 0.56, "net_spin_moment_mu_B": 0, "new_bonds_angstrom": {"Si110–O238": 1.68, "Si169–H237": 1.47, "O238–H239": 0.98}}]}}, "charges_tried_and_not_held_with_the_passivant": {"r²SCAN": {"+2": "a hole lay in the stack's own filled states, wholly or in part", "+1": "a hole lay in the stack's own filled states, wholly or in part"}}, "run_times": ["r²SCAN relaxation in our DFT code, 9 runs (235 to 236 atoms): 60 to 543 s each on 16 vCPUs (AMD EPYC, AMD EPYC 9755, Intel Xeon).", "search of the defect's forms with the learned potential PET-MAD, 4 runs (235 to 238 atoms): 253 to 499 s each on 16 vCPUs (Intel Xeon).", "r²SCAN single point with a search for lower states in our DFT code, 2 runs (235 to 236 atoms): 93 to 193 s each on 16 vCPUs (AMD EPYC, Intel Xeon).", "r²SCAN rough single points on the proposed forms in our DFT code, 4 runs (235 to 238 atoms): 35 to 344 s each on 16 vCPUs (AMD EPYC, Intel Xeon).", "relaxations with a learned potential, and not DFT, 4 runs (235 to 238 atoms): 3 to 10 s each on one shared H100.", "HSE06 relaxation in our DFT code, 2 runs (235 to 236 atoms): 245 to 352 s each on 16 vCPUs (AMD EPYC, Intel Xeon).", "HSE06 single point with a search for lower states in our DFT code (236 atoms): 29 s on one H200.", "HSE06 single point with a search for lower states in our DFT code (235 atoms): 1,079 s on 32 vCPUs (AMD EPYC 9755).", "HISS single point with a search for lower states in our DFT code (235 atoms): 490 s on 32 vCPUs (AMD EPYC).", "HISS single point with a search for lower states in our DFT code (236 atoms): 48 s on one H200.", "TASK single point with a search for lower states in our DFT code, 2 runs (235 to 236 atoms): 90 to 304 s each on 16 vCPUs (AMD EPYC, AMD EPYC 9755).", "r²SCAN relaxation in our DFT code, 8 runs (238 atoms): 12 to 25 s each on one H100.", "r²SCAN single point with a search for lower states in our DFT code (238 atoms): 10 s on one H100.", "HSE06 relaxation in our DFT code (238 atoms): 22 s on one H100.", "HSE06 single point with a search for lower states in our DFT code (238 atoms): 32 s on one H100.", "HISS single point with a search for lower states in our DFT code (238 atoms): 49 s on one H100.", "r²SCAN displacements of hydrogen in our DFT code (238 atoms): 692 s on 16 vCPUs (AMD EPYC 9755)."]}